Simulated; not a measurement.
{"formula": "La4GeSi3", "space_group": "Cm", "property": "plasma frequency and Fermi velocity", "method": {"name": "r²SCAN", "program": "The DFT code and BoltzTraP2 26.3.1", "known_error": "In our tests on 28 metals, its plasma frequencies missed the measured ones by 13% in the median and were mostly too high, most of all in the magnets Fe and FeSn, at 1.7 and 2.6 times the measured."}, "notes": ["BoltzTraP2 interpolated the bands from 1037 irreducible k-points. The sums over the Fermi surface are at 300 K, without spin–orbit coupling. The plasma frequency is Drude's, unscreened. All electrons are taken to have one mean free path λ, which isn't calculated. Correlations that make electrons heavier are left out.", "These are the figures of the magnetic order that is given, and can change much with that order."], "caution": "The crystal's structure or ground state is in some doubt; see the notes after the results.", "structure": {"cell": {"a": 13.574, "b": 4.605, "c": 6.678, "beta": 90.31}, "sites": [["La", "2a", 0, 0, 0], ["La", "2a", 0.1008, 0, 0.4985], ["La", "2a", 0.2742, 0, 0.9973], ["La", "2a", 0.824, 0, 0.5036], ["Ge", "2a", 0.4547, 0, 0.3113], ["Si", "2a", 0.4586, 0, 0.692], ["Si", "2a", 0.6409, 0, 0.8131], ["Si", "2a", 0.6456, 0, 0.1837]], "relaxed_in": "r²SCAN", "starting_structure": "a calculated one from the Open Quantum Materials Database"}, "values": {"plasma_frequency_eV": 2.41, "rms_fermi_velocity_1e5_m_per_s": 3.03, "resistivity_times_mean_free_path_1e-16_ohm_m2": 27.3, "lowest_plasma_frequency_eV": 2.23, "highest_plasma_frequency_eV": 2.69, "resistivity_times_mean_free_path_along_best_axis_1e-16_ohm_m2": 23.3, "resistivity_times_mean_free_path_along_worst_axis_1e-16_ohm_m2": 30.0}, "ground_state": {"method": "r²SCAN", "program": "dft", "energy_above_hull_meV_per_atom": 9, "magnetic_order": "antiferromagnetic"}, "notes_on_the_results": {"notes": ["The plasma frequency is 2.69 eV at 12° from the normal to the bc plane, 2.30 at 12° from c and 2.23 along b, with a root mean square of 2.41. On their own k-mesh, these sums have 0.63 states per eV and atom at the Fermi level.", "The resistivity times λ is 23.3 × 10⁻¹⁶ Ω m² at 10° from the normal to the bc plane, 29.7 at 10° from c and 30.0 along b, with a harmonic mean of 27.3.", "The remaining notes are on the crystal's structure and ground state.", "Learned potentials relaxed some other structures of this formula and put them higher, and DFT didn't calculate them, so one may still be lower.", "Each spin is spread over several atoms or lies between them. The spin density's absolute value adds up to 0.73 μB per formula unit, and the moments within atomic spheres, without their signs, to 0.22. The state that counts as parallel spins has a net moment of 0.51 μB per formula unit. DFT often gives a metal weak moments that the real one lacks, so this one's may not be real.", "Another opposed order of its spins, which wasn't relaxed, may lie as low, and would have somewhat different moments and bands."]}, "run_times": {"this_property": ["r²SCAN single point with band energies (16 atoms, 216 k-points, bands at 55 k-points, spin-polarised): 7.6 min on 4 vCPUs (Intel Xeon).", "r²SCAN single point with band energies, 7 runs (16 atoms, 216 k-points, spin-polarised): from 2.4 min (bands at 148 k-points) to 5.7 min (bands at 519 k-points) on 16 vCPUs (Intel Xeon), summing to 31 min.", "BoltzTraP2, band interpolation and Boltzmann transport, 4 runs (16 atoms, 16 bands): from 6 s (55 irreducible k-points) to 8 s (1,037 irreducible k-points) on 4 vCPUs, summing to 27 s.", "Together these used 8.8 vCPU-hours."]}}